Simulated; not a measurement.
{"formula": "AlF3", "space_group": "R-3c", "property": "a dopant's or impurity's charge states, levels and formation energy", "of": {"defect": "Ge on Al's site"}, "series": ["Guests on Al's site in AlF3 (R-3c)", "Ge on Al's site in different crystals"], "results": {"r²SCAN": {"method": {"name": "r²SCAN supercell at one k-point, searched from several starting structures in PBEsol, corrected for its size, and set against HSE06's band edges, with the energies of the states that are stable or nearly so from a larger supercell of 152 atoms", "program": "VASP 6.6.1 for the supercells and the alignment of the band edges, and our DFT code for the host's permittivities, gap in HSE06 and competing phases, with our own scripts for the search, the relaxations and the size correction", "known_error": "As it's run here, 16 levels of single donors were 0.12 eV from measured ones on average, or 39% of their mean depth. It gave no value for 4 more, which may be the harder ones. The tests of the method as it's run here weren't blind: the calculation, and our rules for which values count, were refined after results on those cases had been seen, though nothing was fitted to them. With earlier builds and no larger supercell, a blind test missed our pass mark on 20 donors, whose depths were 0.15 eV from measured ones on average (75% of the mean depth). Formation energies were checked only for 8 interstitial 3d metals in Si, and were 0.43 eV (16%) from measured ones on average, and mostly too low.", "formation_energies": "They are VASP's, all lowered by 0.24 eV, which is our DFT code's difference from it on single points at a charge of +1, each with its own elements. That is because VASP's PAW files here are lighter. At a charge of −1 the shifted energy still lies about 0.16 eV below our DFT code's."}, "values": {"host_band_gap_in_HSE06_eV": 10.52, "stable_charges": [1, -1], "further_charges_may_be_stable": true, "transition_levels": [{"charges": "+1/-1", "above_valence_band_eV": 6.56, "below_conduction_band_eV": 3.96}], "formation_energy_with_fermi_level_at_valence_band_top_eV": {"+1": -4.81, "0": 1.78, "-1": 8.3}, "formation_energy_with_fermi_level_in_mid_gap_eV": 0.45, "growth_for_these_energies": {"favours_the_defect": "most", "chemical_potentials_from_elements_at_0_K_eV": {"Ge": -0.61, "Al": -6.32}, "in_equilibrium_with": ["solid GeF₃ (structure from our own calculations)"]}, "capture_of_a_carrier": {"charge_before": -1, "captures": "hole", "zero_phonon_line_eV": 6.52, "relaxation_energy_eV": 2.23, "mean_phonon_energy_meV": 63, "huang_rhys_factor": 35.5, "classical_barrier_to_nonradiative_capture_eV": 2.07, "emission_peak_if_radiative_eV": 4.29, "emission_width_at_300_K_eV": 0.96}}, "bader_charges": {"method": "Bader's partition of r²SCAN's density in our DFT code, on VASP's structures and spins, in units of e. They are usually much smaller than formal charges.", "by_the_cell's_charge": {"+1": {"guest": 2.88, "atom_that_it_replaces": 2.66, "nearest_neighbours": [{"element": "F", "count": 6, "mean_charge": -0.78, "in_the_perfect_crystal": -0.89}]}, "−1": {"guest": 1.64, "atom_that_it_replaces": 2.66, "nearest_neighbours": [{"element": "F", "count": 6, "mean_charge": -0.86, "in_the_perfect_crystal": -0.89}]}}}, "second_code": {"method": "Our DFT code repeated the stable states in r²SCAN as single points on VASP's structures and spins, with its own PAW files and its own energies of the elements. It then searched each for a lower electronic state, with the spin free and the atoms held. The structures, the band edges, any change in a larger supercell and any hydrogen-like estimate are taken from the first calculation, so those aren't checked.", "levels_above_valence_band": {"(+1/−1)": {"VASP_eV": 6.56, "dft_eV": 6.64, "difference_as_percent_of_the_gap": 0.8}}, "formation_energy_from_the_elements_in_mid_gap": {"VASP_eV": 6.4, "dft_eV": 6.16, "difference_as_percent": -3.7}, "search_by_charge": {"+1": "It found no state more than 0.05 eV lower.", "−1": "It found no state more than 0.05 eV lower."}}, "g0w0": {"method": "Our DFT code ran G₀W₀ from r²SCAN, without spin–orbit coupling, on the host's own cell, with a k-mesh of 3×3×3, and on the defect's closed shells, with the supercell's 64 sites and one k-point. A closed shell's quasiparticle gives the level with the atoms held, and our own code corrects that for the cell's size, taking its charge as a point. VASP's energy of the relaxation that follows is added where an electron leaves, and subtracted where one arrives. A level that takes several electrons at once is the mean of its steps. These levels weren't converged in the cell's size or checked against measurements, and a d or f level can depend strongly on the functional from which G₀W₀ starts.", "host's_gap_eV": 13.68, "levels": {"(+1/−1)": {"r²SCAN's_level_as_percent_of_HSE06's_gap": 62, "G₀W₀'s_level_above_its_valence_band_eV": 8.48, "as_percent_of_its_gap": 62, "steps": [{"from_charge": 1, "to_charge": 0, "G₀W₀'s_level_with_the_atoms_held_eV": 11.41, "r²SCAN's_relaxation_energy_eV": 2.63, "change_in_a_larger_supercell_eV": -0.05}, {"from_charge": -1, "to_charge": 0, "G₀W₀'s_level_with_the_atoms_held_eV": 6.18, "r²SCAN's_relaxation_energy_eV": 2.23, "change_in_a_larger_supercell_eV": -0.19}]}}}}, "HSE06": {"method": {"name": "HSE06 supercell at one k-point, with the atoms relaxed from where r²SCAN left them after a search in PBEsol, and corrected for its size, with r²SCAN's changes of energy in a larger supercell of 152 atoms", "program": "Our DFT code, after the semilocal runs in VASP 6.6.1, with our own scripts for the search, the relaxations and the size correction", "known_error": "As it's run here, 19 levels of single donors were 0.10 eV from measured ones on average, or 32% of their mean depth. It gave no value for 1 more, which may be the harder ones. The tests of the method as it's run here weren't blind: the calculation, and our rules for which values count, were refined after results on those cases had been seen, though nothing was fitted to them. With an earlier build of VASP, no larger supercell and the atoms held, a blind test missed our pass mark on 20 donors, whose depths were 0.13 eV from measured ones on average (59% of the mean depth)."}, "values": {"host_band_gap_eV": 10.54, "stable_charges": [1, -1], "transition_levels": [{"charges": "+1/-1", "above_valence_band_eV": 6.58, "below_conduction_band_eV": 3.97}]}}, "DD-RSH-CAM": {"method": {"name": "DD-RSH-CAM supercell at one k-point, with the atoms relaxed from where r²SCAN left them after a search in PBEsol, and corrected for its size, with r²SCAN's changes of energy in a larger supercell of 152 atoms", "program": "Our DFT code, after the semilocal runs in VASP 6.6.1, with our own scripts for the search, the relaxations and the size correction", "known_error": "As it's run here, 20 levels of single donors were 0.15 eV from measured ones on average, or 50% of their mean depth, and mostly too deep. The tests of the method as it's run here weren't blind: the calculation, and our rules for which values count, were refined after results on those cases had been seen, though nothing was fitted to them. With an earlier build of VASP, no larger supercell and the atoms held, a blind test missed our pass mark on 17 donors, whose depths were 0.19 eV from measured ones on average (79% of the mean depth)."}, "values": {"host_band_gap_eV": 15.53, "stable_charges": [1, -1], "transition_levels": [{"charges": "+1/-1", "above_valence_band_eV": 10.45, "below_conduction_band_eV": 5.07}]}}}, "agreement": "The functionals r²SCAN, HSE06 and DD-RSH-CAM agree that this defect can turn positive (a donor level) or negative (an acceptor level), and that it is stable at a charge of +1 and −1. A level counts here however deep it is, and needn't dope the crystal. Further charges may be stable in r²SCAN. The one level that can be compared is (+1/−1): r²SCAN, HSE06 and DD-RSH-CAM put it 62%, 62% and 67% of the way up their gaps, and differ by 5% of the gap. These results aren't independent: the hybrids start from r²SCAN's structures and spins, or from each other's, and try no other charge, and r²SCAN takes HSE06's band edges.", "formation_energy_from_the_elements_in_mid_gap": {"about": "The guest comes from its element at 0 K, and any atom that it replaces returns to its own, so no compound limits their chemical potentials. The Fermi level is in the middle of HSE06's gap, and each method has its own lowest charge there. The elements have r²SCAN's structures and magnetic orders in each method, but for weak moments and moves worth under 0.05 eV, and any change that r²SCAN found in a larger supercell is added in each. Unless it's noted otherwise, the r²SCAN and rev-vdW-DF2 values are VASP's, shifted by our DFT code's difference from it on single points in r²SCAN. The HSE06 value comes from the same code and supercells as its levels, with no dispersion forces. The rev-vdW-DF2 value comes from single points in VASP on r²SCAN's structures and spins, at each charge within 0.5 eV of the lowest in r²SCAN. HSE06's and rev-vdW-DF2's formation energies haven't been checked against measurements. The shift of VASP's values is 0.24 eV downwards.", "r²SCAN": {"program": "VASP, shifted towards our DFT code", "charge": 1, "energy_eV": 6.16}, "HSE06": {"program": "our DFT code", "charge": 1, "energy_eV": 6.1, "by_charge_with_fermi_level_at_valence_band_top_eV": {"+1": 0.82, "−1": 13.98}}, "rev-vdW-DF2": {"program": "VASP, shifted towards our DFT code", "charge": 1, "energy_eV": 6.09}, "agreement": {"on_the_sign": "they agree", "spread_eV": 0.07, "spread_as_percent_of_the_mean_size": 1}}, "explaining_quantities": {"about": "These are for the first supercell, and the charges that came out stable, except those whose energy is only an estimate. Each functional relaxes from the last one's structure, and stops once it's predicted to gain under 8 meV more (16 in r²SCAN, after its first step), so distances may be a few hundredths of an Å off its own minimum, or still the last one's. One k-point can split bonds that should be equal, by as much as 6% for a soft centre in a narrow gap, and so a splitting of that size doesn't show a real distortion. A guest's move off its site may be false too. Orbitals are Kohn–Sham ones at the supercell's one k-point, which misses the band edges, and count from that functional's own valence-band top with no correction for the cell's charge, so they aren't transition levels. The nearest atoms needn't all be bonded.", "host_band_edges_on_r²SCAN's_structure_with_the_mean_potentials_aligned": {"r²SCAN": {"valence_band_top_eV": 0.0, "conduction_band_bottom_eV": 9.08}, "HSE06": {"valence_band_top_eV": -1.18, "conduction_band_bottom_eV": 9.34}}, "host_static_permittivity_in_r²SCAN_principal_values": [4.7, 4.7, 5.0], "r²SCAN": {"moments_and_shares": "within VASP's atomic spheres", "nearest_atoms_of_the_replaced_atom_Å": {"F": [1.8, 1.8, 1.8, 1.8, 1.8, 1.8]}, "by_charge": {"+1": {"nearest_atoms_Å": {"F": [1.8, 1.8, 1.8, 1.8, 1.8, 1.8]}, "guest_off_its_site_Å": 0.0, "largest_move_of_a_host_atom_Å": 0.08, "the_cell's_moment_μB": 0, "highest_filled_orbital": {"eV": -0.02, "percent_on_the_guest": 0}, "lowest_empty_orbital": {"eV": 7.07, "percent_on_the_guest": 48}}, "-1": {"nearest_atoms_Å": {"F": [2.13, 2.13, 2.13, 2.14, 2.14, 2.14]}, "guest_off_its_site_Å": 0.02, "largest_move_of_a_host_atom_Å": 0.43, "the_cell's_moment_μB": 0, "highest_filled_orbital": {"eV": 4.38, "percent_on_the_guest": 46}, "lowest_empty_orbital": {"eV": 9.9, "percent_on_the_guest": 14}}}}, "HSE06": {"moments_and_shares": "Hirshfeld's and Voronoi's, in our DFT code", "nearest_atoms_of_the_replaced_atom_Å": {"F": [1.8, 1.8, 1.8, 1.8, 1.8, 1.8]}, "by_charge": {"+1": {"nearest_atoms_Å": {"F": [1.79, 1.79, 1.79, 1.79, 1.79, 1.79]}, "guest_off_its_site_Å": 0.0, "largest_move_of_a_host_atom_Å": 0.07, "the_cell's_moment_μB": 0, "highest_filled_orbital": {"eV": -0.02, "percent_on_the_guest": 0}, "lowest_empty_orbital": {"eV": 9.07, "percent_on_the_guest": 34}}, "-1": {"nearest_atoms_Å": {"F": [2.11, 2.11, 2.12, 2.12, 2.13, 2.13]}, "guest_off_its_site_Å": 0.01, "largest_move_of_a_host_atom_Å": 0.42, "the_cell's_moment_μB": 0, "highest_filled_orbital": {"eV": 5.03, "percent_on_the_guest": 43}, "lowest_empty_orbital": {"eV": 11.37, "percent_on_the_guest": 5}}}}, "DD-RSH-CAM": {"moments_and_shares": "Hirshfeld's and Voronoi's, in our DFT code", "nearest_atoms_of_the_replaced_atom_Å": {"F": [1.77, 1.77, 1.77, 1.77, 1.77, 1.77]}, "by_charge": {"+1": {"nearest_atoms_Å": {"F": [1.75, 1.75, 1.75, 1.75, 1.75, 1.75]}, "guest_off_its_site_Å": 0.0, "largest_move_of_a_host_atom_Å": 0.07, "the_cell's_moment_μB": 0, "highest_filled_orbital": {"eV": -0.06, "percent_on_the_guest": 0}, "lowest_empty_orbital": {"eV": 14.99, "percent_on_the_guest": 26}}, "-1": {"nearest_atoms_Å": {"F": [2.1, 2.1, 2.1, 2.12, 2.12, 2.12]}, "guest_off_its_site_Å": 0.01, "largest_move_of_a_host_atom_Å": 0.47, "the_cell's_moment_μB": 0, "highest_filled_orbital": {"eV": 6.68, "percent_on_the_guest": 49}, "lowest_empty_orbital": {"eV": 16.39, "percent_on_the_guest": 4}}}}}, "structure": {"host": {"relaxed_in": "r²SCAN", "relaxed_by": "our DFT code", "cell": {"a": 4.884, "c": 12.484}, "sites": [["Al", "6b", 0, 0, 0], ["F", "18e", 0.4135, 0, 0.25]], "starting_structure": "a measured one from the Crystallography Open Database"}, "defect_in_r²SCAN": {"supercell_vectors_Å": [[-4.884, -8.459, 0.0], [-9.768, 0.0, 0.0], [-4.884, -2.82, -8.323]], "the_16_nearest_atoms_from_the_guest_by_charge_Å": {"+1": [["F", -0.49, -1.38, -1.04], ["F", 1.45, 0.26, -1.03], ["F", -0.95, 1.12, -1.04], ["F", 0.95, -1.12, 1.04], ["F", 0.49, 1.39, 1.04], ["F", -1.45, -0.26, 1.03], ["Al", 0.01, -2.86, -2.11], ["Al", 2.47, 1.44, -2.11], ["Al", -2.48, -1.44, 2.11], ["Al", -2.49, 1.42, -2.11], ["Al", 2.49, -1.42, 2.12], ["Al", -0.01, 2.87, 2.12], ["F", 2.01, 2.78, -1.01], ["F", -2.01, -2.78, 1.01], ["F", 1.4, -3.13, -1.01], ["F", -1.41, 3.13, 1.02]], "-1": [["F", 0.73, 1.6, 1.2], ["F", -1.74, -0.15, 1.21], ["F", 1.01, -1.43, 1.21], ["F", 1.78, 0.16, -1.16], ["F", -1.02, 1.47, -1.17], ["F", -0.77, -1.62, -1.17], ["Al", -0.03, -2.87, -2.09], ["Al", -2.47, 1.47, -2.1], ["Al", 2.5, 1.42, -2.09], ["F", 1.39, -3.12, -0.99], ["Al", -2.49, -1.41, 2.13], ["F", 2.01, 2.78, -0.98], ["Al", 2.47, -1.45, 2.13], ["F", -3.41, 0.36, -0.99], ["Al", 0.02, 2.87, 2.13], ["F", -2.01, -2.78, 1.02]]}}}, "notes": {"on all the methods": ["Charges from +1 to −1 were calculated, in a supercell of 64 atoms whose images lie 9.8 Å apart. There, at one mean-value k-point, away from Γ, VASP relaxed 33 defect structures with PBEsol, and then, with r²SCAN, the best at each charge that the defect held. A relaxation stops, often at its first step in the second functional, once it is predicted to gain under 4 meV more in the first or 8 meV in the second (16 after its first step), and that gain is counted. One that runs out of steps may have up to 50 meV left. The size correction (after Kumagai and Oba) uses a static permittivity of 4.7 to 5.0 by axis. Of the structures in PBEsol, 20 began from random distortions, at charges of +1, 0 and −1. Where PBEsol left other forms near the best there, the lowest few were relaxed in r²SCAN too. Last, two in PBEsol began from the best structure of a nearby charge. That stage found no clearly lower state that is counted.", "Only the nearest neighbours are listed, so longer bonds may be left out.", "Every value leaves out spin–orbit coupling, which in r²SCAN hardly changes the host's gap.", "The host was relaxed with its symmetry kept. On a coarser k-mesh that both codes took, VASP's gap with the supercell's PAW files differs from our DFT code's in HSE06 by −0.041 eV (−0.4%), and in DD-RSH-CAM by −0.172 eV (−1.1%). The conduction-band bottom is set by our DFT code's gap, so depths below it from VASP's cells would change by as much against VASP's own.", "DD-RSH-CAM's share of exact exchange comes from the electronic permittivity in r²SCAN, and wasn't made self-consistent. Fitted to the screening in the random-phase approximation on r²SCAN's bands, its inverse range is 1.55 Å⁻¹.", "The search can still miss a lower structure. In 91 settled defects of a random sample, twelve further random starting structures at each charge that they held lowered the least energy at some Fermi level by over 0.1 eV in 11, in r²SCAN's first supercell. The median of those falls was 0.4 eV (17% of the gap), and the largest 1.9 eV. Counting unstable charges too, 27 of 424 states fell by over 0.1 eV. This record's values include no such further random structures.", "To scale any error here, 0.1 eV is 0.95% of this crystal's gap in HSE06. The tests and other runs of ours that the methods' notes cite mostly used earlier builds of the programs."], "on r²SCAN": ["Aligned by the mean electrostatic potential, HSE06's valence-band top lies 1.18 eV below r²SCAN's, and its conduction-band bottom 0.26 eV above r²SCAN's, whose gap is 9.08 eV with the supercell's settings. Unless it is said below, a deep level stays put while those edges move, so its depth changes by that edge's shift.", "With r²SCAN, VASP also relaxed the states that are stable or nearly so in a larger supercell, of 152 atoms whose images lie 12.5 Å apart, and corrected them likewise. That changed their energies by +0.02 eV at +1, −0.03 eV at 0 and −0.22 eV at −1. The results include those changes, while the structures and the relaxation that follows a capture are the first cell's. Any other charge takes the change of the nearest one that was repeated. Counting from the valence-band top, the first cell alone gave (+1/0) at 6.64 eV; (0/−1) at 6.71 eV. A still larger cell might move (+1/−1) by up to as much again, either way.", "The level (+1/−1) takes more than one electron at once, but there the charge 0 lies 0.04 eV higher, so near that a negative U isn't shown.", "At a charge of +1, it has 6 F at 1.80 Å, where Al had 6 F at 1.80 Å. At a charge of −1, it has 6 F at 2.13 Å, where Al had 6 F at 1.80 Å.", "At a charge of −1 the defect can capture a hole from the valence-band top, which frees 6.52 eV. The atoms then move, by 2.5 amu^½ Å in mass-weighted distance, and give 2.23 eV to phonons, so the emission peaks at 4.29 eV. Of that relaxation, 0.67 eV is the correction for the cell's size, mostly for the ions' polarisation beyond it. The motion and its forces are only those within the cell. By the forces that set off that motion, the phonons' mean energy is 63 meV, and so the Huang–Rhys factor is 36. That makes the band 0.88 eV wide at half its height in the cold, and 0.96 eV at 300 K. The two states' parabolas cross 2.1 eV up, which is the classical barrier to capture without light. Any error in HSE06's gap passes into these energies. This capture is at the level (0/−1), 6.52 eV above the valence-band top and 4.00 eV below the conduction-band bottom. That isn't among the levels above, since the state at a charge of 0 misses being stable by 0.04 eV where it comes nearest. In that state, with one unpaired electron and 50% of the atoms' spin on one Ge, it has 6 F at 1.96 Å, where Al had 6 F at 1.80 Å. Stiff modes rule the phonons' mean energy, so the Huang–Rhys factor is a lower bound. The hole is taken from its band's edge, though by this method it first traps itself in this crystal, by 1.62 eV, which would lower the zero-phonon line by as much. In our tests of an earlier version of this method in GaN, emission peaks were 0.15 to 0.9 eV too low, or 4 to 26% of its gap.", "F₂ is taken as no richer than at 1000 K and 1 bar, and all else is at 0 K. With the Fermi level less than 4.81 eV above the valence-band top, or less than 2.21 eV below the conduction-band bottom, its energy is below zero, so it would form until it had pushed the Fermi level back.", "HSE06 often makes so wide a gap too narrow, by a few tenths of an eV or, in the widest, by over 2 eV, so levels may lie further from one edge or both than is given, and one just inside the true gap may be missed. The edges' error also passes into the formation energies of charged states, and of those with a shallow or localised carrier.", "The chemical potentials rest on energies at 0 K in r²SCAN, by our DFT code, of the elements, the host and any competing phases, each relaxed within its symmetry and searched for lower magnetic states in small cells. Those phases were picked from lists of known and predicted crystals by earlier calculations and learned potentials' estimates, so one may have been missed. Unmeasured cells that seem to be only the host with a little of the guest weren't counted.", "The formation energy depends only on the difference between the two chemical potentials, and other pairs may give the same.", "The potentials depend on a compound of which our lists have no measured structure. If it isn't really so stable, the defect would usually cost less."], "on HSE06": ["Our DFT code then relaxed the perfect cell and three of the defect's structures in HSE06, on the same lattice. The perfect cell's atoms moved by up to 0.01 Å, which gained 0.02 eV, and the defect's structures were given the same moves beforehand. The valence-band top and the gap of 10.54 eV are HSE06's by our DFT code for the crystal's own cell, whose atoms were relaxed likewise, but on a k-mesh and with its symmetry kept. That widened the gap by 0.03 eV.", "At each structure's end our DFT code searched for a lower electronic state, with the net spin free. The atoms were held in that search, so it can miss a state that is lower only once they have moved. For the states that count it found none more than 0.03 eV lower.", "With r²SCAN, VASP also relaxed the states that are stable or nearly so in a larger supercell, of 152 atoms whose images lie 12.5 Å apart, and corrected them likewise. That changed their energies by +0.02 eV at +1, −0.03 eV at 0 and −0.22 eV at −1. HSE06 wasn't run in that cell, and its energies at those charges are given the same changes. A still larger cell might move a level by up to as much again, either way. Any other charge takes the change of the nearest one that was repeated.", "As the Fermi level rises through the gap, the defect's charge goes from +1 to −1. (+1/−1) lies 6.58 eV above the valence-band top and 3.97 eV below the conduction-band bottom. It takes more than one electron at once (negative U), and there the charge 0 lies 0.19 eV higher.", "Counting from the valence-band top, the study from r²SCAN's energies, in HSE06's gap of 10.52 eV on r²SCAN's structure, has (+1/−1) at 6.56 eV.", "At a charge of +1, it has 6 F at 1.79 Å, where Al had 6 F at 1.80 Å. At a charge of −1, it has 6 F at 2.12 Å, where Al had 6 F at 1.80 Å.", "The defect's own relaxation in HSE06 gained 0.01 eV at +1, 0.01 eV at 0 and 0.01 eV at −1.", "The following capture's numbers are only for information, and aren't settled, since one of its two states isn't counted as stable. At a charge of −1 the defect can capture a hole from the valence-band top, which frees 6.39 eV. The atoms then move, by 2.5 amu^½ Å in mass-weighted distance, and give 2.18 eV to phonons, so the emission peaks at 4.22 eV. Of that relaxation, 0.67 eV is the correction for the cell's size, mostly for the ions' polarisation beyond it. The motion and its forces are only those within the cell. By the forces that set off that motion, the phonons' mean energy is 65 meV, and so the Huang–Rhys factor is 33. That makes the band 0.89 eV wide at half its height in the cold, and 0.96 eV at 300 K. The two states' parabolas cross 2.0 eV up, which is the classical barrier to capture without light. Any error in HSE06's gap passes into these energies. This capture is at the level (0/−1), 6.39 eV above the valence-band top and 4.15 eV below the conduction-band bottom. That isn't among the levels above, since the state at a charge of 0 misses being stable by 0.19 eV where it comes nearest. In that state, with one unpaired electron and 44% of the atoms' spin on one Ge, it has 6 F at 1.95 Å, where Al had 6 F at 1.80 Å.", "HSE06 often makes so wide a gap too narrow, by a few tenths of an eV or, in the widest, by over 2 eV, so levels may lie further from one edge or both than is given, and one just inside the true gap may be missed."], "on DD-RSH-CAM": ["Our DFT code then relaxed the perfect cell and three of the defect's structures in DD-RSH-CAM, on the same lattice. The perfect cell's atoms moved by up to 0.14 Å, which gained 0.98 eV, and the defect's structures were given the same moves beforehand. The valence-band top and the gap of 15.53 eV are DD-RSH-CAM's by our DFT code for the crystal's own cell, whose atoms were relaxed likewise, but on a k-mesh and with its symmetry kept. That widened the gap by 0.12 eV. DD-RSH-CAM's share of exact exchange falls from 100% at short range to 51% at long range, which is the inverse of the crystal's electronic permittivity, and is half way between at 0.3 Å.", "At each structure's end our DFT code searched for a lower electronic state, with the net spin free. The atoms were held in that search, so it can miss a state that is lower only once they have moved. For the states that count it found none more than 0.03 eV lower.", "With r²SCAN, VASP also relaxed the states that are stable or nearly so in a larger supercell, of 152 atoms whose images lie 12.5 Å apart, and corrected them likewise. That changed their energies by +0.02 eV at +1, −0.03 eV at 0 and −0.22 eV at −1. DD-RSH-CAM wasn't run in that cell, and its energies at those charges are given the same changes. A still larger cell might move a level by up to as much again, either way. Any other charge takes the change of the nearest one that was repeated.", "As the Fermi level rises through the gap, the defect's charge goes from +1 to −1. (+1/−1) lies 10.45 eV above the valence-band top and 5.07 eV below the conduction-band bottom. It takes more than one electron at once (negative U), and there the charge 0 lies 0.37 eV higher.", "Counting from the valence-band top, the study from r²SCAN's energies, in HSE06's gap of 10.5 eV, has (+1/−1) at 6.56 eV. That puts (+1/−1) 3.96 eV below HSE06's conduction-band bottom.", "At a charge of +1, it has 6 F at 1.75 Å, where Al had 6 F at 1.77 Å. At a charge of −1, it has 6 F at 2.11 Å, where Al had 6 F at 1.77 Å.", "The defect's own relaxation in DD-RSH-CAM gained 0.02 eV at +1, 0.02 eV at 0 and 0.14 eV at −1.", "The following capture's numbers are only for information, and aren't settled, since one of its two states isn't counted as stable. At a charge of −1 the defect can capture a hole from the valence-band top, which frees 10.08 eV. The atoms then move, by 3.3 amu^½ Å in mass-weighted distance, and give 2.70 eV to phonons, so the emission peaks at 7.38 eV. Of that relaxation, 0.70 eV is the correction for the cell's size, mostly for the ions' polarisation beyond it. The motion and its forces are only those within the cell. By the forces that set off that motion, the phonons' mean energy is 68 meV, and so the Huang–Rhys factor is 40. That makes the band 1.01 eV wide at half its height in the cold, and 1.08 eV at 300 K. The two states' parabolas cross 5.0 eV up, which is the classical barrier to capture without light. Any error in DD-RSH-CAM's gap passes into these energies. This capture is at the level (0/−1), 10.08 eV above the valence-band top and 5.44 eV below the conduction-band bottom. That isn't among the levels above, since the state at a charge of 0 misses being stable by 0.37 eV where it comes nearest. In that state, with one unpaired electron and 47% of the atoms' spin on one Ge, it has 6 F at 1.92 Å, where Al had 6 F at 1.77 Å.", "In our tests on seven alkali halides, DD-RSH-CAM's gap was within 0.45 eV of the measured one in five, and 0.8 and 1.3 eV too wide in the two fluorides. So this gap may be too wide, and levels may lie nearer one edge or both than is given."]}, "run_times": ["HSE06 single point, with a search for lower states, in our DFT code, 2 runs (64 atoms): 109 to 193 s each on 8 vCPUs (AMD EPYC, Intel Xeon).", "HSE06 relaxation, with a search for lower states, in our DFT code, 4 runs (64 atoms): 71 to 242 s each on 8 vCPUs (AMD EPYC, Intel Xeon).", "HSE06 band edges of the host in our DFT code (8 atoms): 6 s on 16 vCPUs (AMD EPYC).", "HSE06 relaxation of the host's own cell in our DFT code (8 atoms): 19 s on 8 vCPUs (AMD EPYC).", "HSE06 band edges of the host in our DFT code (8 atoms): 10 s on 8 vCPUs (AMD EPYC).", "DD-RSH-CAM single point, with a search for lower states, in our DFT code, 2 runs (64 atoms): 190 to 207 s each on 8 vCPUs (AMD EPYC).", "DD-RSH-CAM relaxation, with a search for lower states, in our DFT code, 4 runs (64 atoms): 182 to 490 s each on 8 vCPUs (AMD EPYC, Intel Xeon).", "DD-RSH-CAM band edges of the host in our DFT code (8 atoms): 11 s on 16 vCPUs (AMD EPYC).", "DD-RSH-CAM relaxation of the host's own cell in our DFT code (8 atoms): 32 s on 8 vCPUs (AMD EPYC).", "DD-RSH-CAM band edges of the host in our DFT code (8 atoms): 18 s on 8 vCPUs (AMD EPYC).", "HSE06 single point of a reference in our DFT code, 2 runs (1 to 2 atoms): 11 to 20 s each on 8 vCPUs (AMD EPYC).", "r²SCAN single point, with a search for lower states, in our DFT code, 3 runs (64 atoms): 21 to 61 s each on 8 vCPUs (AMD EPYC, Intel Xeon).", "r²SCAN single point of a reference in our DFT code, 2 runs (1 to 2 atoms): 3 to 4 s each on 8 vCPUs (AMD EPYC).", "G₀W₀ of the host in our DFT code (8 atoms): 5 s on 16 vCPUs (AMD EPYC).", "G₀W₀ of a doped supercell in our DFT code, 2 runs (64 atoms): 32 to 63 s each on 16 vCPUs (AMD EPYC)."]}